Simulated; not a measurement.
{"formula": "KGa", "space_group": "Pnma", "property": "Seebeck coefficient against doping and temperature", "of": {"carriers": "electrons"}, "method": {"name": "Boltzmann equation at a constant relaxation time, on r²SCAN's bands with spin–orbit coupling", "program": "The DFT code and BoltzTraP2 26.3.1", "known_error": "In our tests on six undoped semimetals at 300 K, it had the wrong sign in four, and missed the measured coefficients by 9 to 177 μV/K. In later tests with the DFT code on ScAs and WSi₂, whose bands overlap by over 1 eV, it had the right signs, and missed their small coefficients by up to 7 μV/K. Our only test on a doped crystal whose bands overlap by over 0.1 eV in r²SCAN was Cu₃SbSe₄, which is really a semiconductor, and there it missed measured coefficients by up to 340 μV/K."}, "notes": ["BoltzTraP2 interpolated the bands from 633 k-points that symmetry leaves distinct, and misses further points near the edges by about 14 meV.", "Each mass is that of one parabolic band with as many electrons and the same conductivity or Seebeck coefficient. Those are of the electrons alone, and count the undoped crystal's own among them.", "While one sign of carrier conducts, the coefficient depends on how the relaxation time changes with energy, and not on its length. The second set of values has scattering in proportion to the density of states, which in doped crystals missed measurements by more, nearly always falling short, and sometimes had the wrong sign. Among undoped semimetals it had the measured sign in CoSi, NbP, NbAs, TaAs and ScAs, but on r²SCAN's bands not in Fe₂VAl.", "Doping only moves the Fermi level in the static crystal's bands, which is crude at 10²¹ per cm³. Phonon drag and polarons are left out, and whether the crystal can be so doped or so heated isn't calculated."], "caution": "Some of these results are doubtful; see the notes after them.", "structure": {"cell": {"a": 10.044, "b": 4.47, "c": 6.397}, "sites": [["K", "4c", 0.1744, 0.25, 0.0655], ["Ga", "4c", 0.0184, 0.25, 0.5624]], "relaxed_in": "r²SCAN", "starting_structure": "a calculated one from the Materials Project"}, "values": {"seebeck_coefficient_microvolt_per_K": null}, "ground_state": {"method": "r²SCAN", "program": "dft", "energy_above_hull_meV_per_atom": 74, "magnetic_order": "none"}, "notes_on_the_results": {"notes": ["The interpolation misses further points near the edges by about 14 meV, which is more than our check allows. So the figures are only a guide, and aren't counted as this crystal's values.", "The undoped crystal's own electrons and holes change the coefficient by 10 μV/K or more up to 10²⁰ per cm³ at 300 K, up to 10²¹ at 600 K and up to 10²¹ at 900 K, and the second set's often at heavier doping and lower temperature too. Those values hang on the overlap, and on giving electrons and holes the same relaxation time. r²SCAN can close a real gap.", "The bands have an overlap of 0.18 eV, against an overlap of 0.17 eV without spin–orbit coupling. A narrow gap or an overlap can change much with the method, and these results with it.", "Within 0.3 eV of their bottom, the conduction bands have minima at a point near k = (0, 0.48, 0.28) (4 valleys) and at Γ (one valley, 0.24 eV higher). Here k is in the reciprocal axes of the conventional cell. Valleys with a barrier of under 15 meV between them count as one.", "If the real crystal has a gap, even HSE06 may leave it too narrow or closed, since the structure was relaxed without one, which can move the bonds that set it.", "The undoped values hang on the overlap, and the coefficient above all on the assumption that electrons and holes have the same relaxation time.", "The values without an axis are for grains of all orientations side by side. It can conduct under 5% as well along c as it does at best, so the coefficient there is of little use, and a few carriers of the other sign can set it.", "The highest power factor is sought among the dopings of 10¹⁷ to 10²¹ per cm³ that give the coefficient the carriers' own sign, and leave the Fermi level within 0.5 eV of the overlap. At 900 K it is still rising at one of those limits. At 300, 600 and 900 K its coefficient is under 100 μV/K in size, so the carriers' own conduction of heat would leave a poor thermoelectric.", "The remaining notes are on the crystal's structure and ground state.", "Another structure of this formula, one built by analogy with a form of KTl, in space group Cmce, lies 42 meV per atom below the crystal."]}, "run_times": {"this_property": ["r²SCAN+SOC single point with band energies, 4 runs (8 atoms, 180 k-points): from 15 s (bands at 36 k-points) to 56 s (bands at 248 k-points) on 16 vCPUs, summing to 2.2 min.", "BoltzTraP2, band interpolation and Boltzmann transport (8 atoms, 8 bands, 633 irreducible k-points): 17 s on 4 vCPUs (AMD EPYC).", "BoltzTraP2, band interpolation and search for valleys (8 atoms, 8 bands, 633 irreducible k-points): 17 s on 4 vCPUs (AMD EPYC).", "Together these used 38 vCPU-minutes."]}}